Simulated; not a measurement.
{"formula": "GaAl4", "space_group": "R-3m", "property": "orbital make-up of the electronic states", "method": {"name": "r²SCAN, with Löwdin's projections of the states", "program": "our DFT code", "known_error": "In our tests on 61 crystals, our DFT code and VASP agreed within 0.05 eV on a centre and 1 point on a share nine times in ten, but another choice of orbitals often changes a share by 10 to 60% of itself, and typically moves a centre by 0.1 eV, or by 0.3 for an early metal's d and 0.7 for a metal's p."}, "notes": ["Our DFT code projects the states on free atoms' orbitals, made orthogonal by Löwdin's method, and our own script averages over energy, so counts and shares are approximate.", "A shell's centre is the mean energy of the middle 80% of its filled states, over all its element's atoms, and its marks are the means around their 10% and 90% points. Its count includes its share of the bonds, so a formally empty shell has one too.", "Energies are from the Fermi level, and states are counted down to −17 eV. A shell may have gaps between its marks, so its centre is a mean and needn't be a level. Weight in a distant band can pull a mark far out, and the centre too.", "Densities of states are of both spins, and are converged to about 5%, except beside narrow peaks and in dips. Those at the Fermi level are averaged over about 0.1 eV, so beside a steep edge they take in its tail.", "The rest of the states lies in shells that aren't named, such as most elements' outer s, or in no orbital, as between the atoms."], "values": {"filled_shells": {"Ga 4s": {"electrons_per_atom": 1.2, "centre_eV": -5.63, "lower_mark_eV": -10.8, "upper_mark_eV": -1.1}, "Ga 4p": {"electrons_per_atom": 2.0, "centre_eV": -4.64, "lower_mark_eV": -9.7, "upper_mark_eV": -0.8}, "Al 3p": {"electrons_per_atom": 2.0, "centre_eV": -4.58, "lower_mark_eV": -9.2, "upper_mark_eV": -0.9}}, "states_at_the_fermi_level_per_eV_per_atom": 0.4, "mean_states_per_eV_per_atom_in_ranges_from_the_fermi_level": {"−1.5 to 0 eV": 0.35, "−0.3 to 0 eV": 0.36, "0 to 0.3 eV": 0.39, "0 to 1.5 eV": 0.38}, "shares_at_the_fermi_level_percent": {"Al 3p": 49, "Ga 4p": 13, "Ga 4s": 7, "the rest": 32}, "states_at_the_fermi_level_per_eV_per_atom_of_its_element": {"Ga 4s": 0.14, "Ga 4p": 0.26, "Al 3p": 0.25}}, "structure": {"cell": {"a": 2.846, "c": 34.535}, "sites": [["Ga", "3a", 0, 0, 0], ["Al", "6c", 0, 0, 0.2], ["Al", "6c", 0, 0, 0.4003]], "relaxed_in": "r²SCAN", "starting_structure": "a calculated one from the Alexandria database"}, "ground_state": {"method": "r²SCAN", "program": "our DFT code", "energy_above_hull_meV_per_atom": 36, "magnetic_order": "none"}, "notes_on_the_results": {"notes": ["Within 1.5 eV of the Fermi level the density of states, per eV and atom and averaged over about 0.1 eV, is highest (0.41) at +1.35 eV. Within 1.5 eV of the Fermi level it is lowest (0.32) at −1.40 eV."]}, "run_times": {"this_property": ["Our DFT code, r²SCAN single point with density of states (5 atoms, 14×14×14 k-mesh, 27×27×27 k-mesh for the density of states): 15 s on 16 vCPUs (AMD EPYC)."]}}